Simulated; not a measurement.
{"formula": "MnPd14Au", "space_group": "P4/mmm", "property": "Bader charges", "method": {"name": "r²SCAN, with Bader's analysis of the density", "program": "our DFT code", "known_error": "In our tests on over 100 crystals, our DFT code's and VASP's mean charges of an element differed by 0.01 e in the median, and by about 0.3 e at most, in perchlorates, where our DFT code's match a calculation with all the electrons."}, "notes": ["Sites are numbered by element in the order of the structure's list, and are given only where an element's atoms differ by 0.05 e or more.", "A Bader charge is not an oxidation state: in a salt it's usually smaller, and in an alloy it also counts how the atoms share the space.", "Our own script averages the atoms' charges, and gives any maximum of the density on a bond between two like atoms of a non-metal or metalloid to those atoms.", "Electrons between the atoms, as in an electride, count as an atom's unless the density has a maximum there.", "The values leave out spin–orbit coupling.", "The remaining notes are on the crystal's structure and ground state.", "r²SCAN can give a metal moments that are too large, or that the real one lacks, and can choose the wrong order."], "values": {"mean_charges_e": {"Mn": 0.98, "Pd": -0.06, "Au": -0.16}, "charges_of_unlike_sites_e": {"Pd1": 0.0, "Pd2": -0.03, "Pd3": -0.02, "Pd4": -0.11, "Pd5": -0.07}, "mean_basin_volumes_Å3": {"Mn": 10.9, "Pd": 15.3, "Au": 16.8}}, "structure": {"cell": {"a": 5.541, "c": 7.868}, "sites": [["Mn", "1a", 0, 0, 0], ["Pd", "1b", 0, 0, 0.5], ["Pd", "1d", 0.5, 0.5, 0.5], ["Pd", "2e", 0, 0.5, 0.5], ["Pd", "2f", 0, 0.5, 0], ["Pd", "8r", 0.2475, 0.2475, 0.2497], ["Au", "1c", 0.5, 0.5, 0]], "relaxed_in": "r²SCAN", "starting_structure": "a calculated one from the Alexandria database"}, "ground_state": {"method": "r²SCAN", "program": "our DFT code", "energy_above_hull_meV_per_atom": 4, "magnetic_order": "ferromagnetic"}, "run_times": {"this_property": ["Our DFT code, r²SCAN single point with Bader charges (16 atoms, 864 k-points, spin-polarised): 63 s on 16 vCPUs (AMD EPYC)."]}}